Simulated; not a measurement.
{"formula": "BeCoSi2O6", "space_group": "Ibam", "property": "relaxed structure and formation energy", "method": {"name": "r²SCAN+U (U = 2.3 eV on Co)", "program": "dft", "known_error": "On oxides and halides with a U in our tests, it missed measured formation enthalpies by 0.03 eV per atom and volumes by 1% on average. Its competing phases and elements may have used any of our builds. Put on one zero, their energies agreed within 0.13 meV per atom in nine of ten, but about one magnetic run in fifty ended in another state."}, "notes": ["A learned potential took the relaxation's first steps, and DFT finished it. No distortion of lower symmetry was looked for, except any that an order of spins or orbitals brings, so the crystal may be unstable against one.", "The hull is built from a list of measured and predicted phases of these elements, in the same method. Most of those were relaxed by a learned potential and then loosely by DFT, which in a few left the potential's cell as it was.", "The energies of the metals with a U, and of O₂, F₂ and Cl₂, each have a shift that is fitted to measured formation enthalpies.", "A label such as O1 counts that element's sites, in the structure's order.", "The formation energy is relative to hcp Be, Co's fitted energy, diamond Si and O₂'s fitted energy.", "Our list of phases has no other structure of this formula, so none was compared.", "In our tests on oxides, the gap in r²SCAN with a U missed measured ones by 0.5 eV on average, and was about as often too wide as too narrow.", "r²SCAN+U can choose the wrong magnetic order, or give one to a crystal that really has none."], "caution": "Some of these results are doubtful; see the notes after them.", "structure": {"cell": {"a": 5.194, "b": 10.642, "c": 8.894}, "sites": [["Be", "4a", 0, 0, 0.25], ["Co", "4b", 0.5, 0, 0.25], ["Si", "8j", 0.2281, 0.1652, 0], ["O", "8j", 0.0175, 0.2769, 0], ["O", "16k", 0.2039, 0.0809, 0.1504]], "relaxed_in": "r²SCAN+U (U = 2.3 eV on Co)", "before_relaxation": {"source": "a calculated one from the Alexandria database", "space_group": "Ibam", "cell": {"a": 5.242, "b": 10.784, "c": 8.978}, "sites": [["Be", "4a", 0, 0, 0.25], ["Co", "4b", 0.5, 0, 0.25], ["Si", "8j", 0.2237, 0.1645, 0], ["O", "8j", 0.0076, 0.2728, 0], ["O", "16k", 0.2047, 0.0799, 0.1504]]}}, "values": {"formation_energy_eV_per_atom": -2.729, "energy_above_hull_meV_per_atom": 16, "band_gap_eV": 3.94, "gap_is_direct": false, "least_direct_gap_eV": 4.0, "density_g_per_cm3": 2.97, "volume_Å3_per_atom": 12.29, "magnetic_order": "antiferromagnetic", "kind_of_order_is_decided_in_this_method": true, "net_moment_μB_per_formula_unit": 0.0, "dimensions_of_bonding": 3, "is_polar": false, "nearest_neighbours_Å": {"Si–O": 1.62, "Be–O": 1.63, "Co–O": 1.97}, "neighbours": {"Be": "4 O at 1.63 Å [BeO₄ tetrahedron, angles 99 to 116°]", "Co": "4 O at 1.97 Å [CoO₄, with angles of 78, 127 and 128°]", "Si": "4 O at 1.62 Å [SiO₄ tetrahedron]", "O1": "2 Si at 1.62 Å (155° apart)", "O2": "1 Si at 1.62 Å, 1 Be at 1.63 Å and 1 Co at 1.97 Å"}, "shortest_distances_of_other_pairs_Å": {"Be–Co": 2.6, "Be–Si": 3.07, "Si–Si": 3.16, "Co–Si": 3.17}, "lowest_mixture_of_other_formulas": [{"formula": "Be2SiO4", "space_group": "R-3", "share_of_atoms": 0.35, "formation_energy_eV_per_atom": -3.096, "structure_is_from": "the Materials Project"}, {"formula": "Co2SiO4", "space_group": "Pnma", "share_of_atoms": 0.35, "formation_energy_eV_per_atom": -2.073}, {"formula": "SiO2", "space_group": "P3_221", "share_of_atoms": 0.3, "formation_energy_eV_per_atom": -3.12, "structure_is_from": "the Materials Project"}], "energy_above_that_mixture_meV_per_atom": 16}, "notes_on_the_results": {"notes": ["Through its 4 O, Be shares edges with 2 Co, and corners with 4 Si. Through its 4 O, Co shares edges with 2 Be, and corners with 4 Si. Through its 4 O, Si shares corners with 2 Be, 2 Co and 2 Si (Si–O–Si 155°).", "Occupations of the d shells' natural orbitals, out of 1 for each spin, with U = 2.3 eV on Co: Co, majority 1.00 × 2, 0.99 × 2, 0.98 and minority 1.00, 0.98, 0.12, 0.11, 0.04.", "The electrons with a U may settle in several states, and this is the lowest that a search found in this cell.", "The band gap is indirect, from the zone-boundary point k = (0.5, 0.5, 0) to Γ. The least direct gap lies at the zone-boundary point k = (0.5, 0.5, 0). Here k is in the reciprocal axes of the conventional cell."]}, "run_times": {"relaxation_and_ground_state": ["The learned potential PET-OMat, first guess at the structure, which DFT may not use (20 atoms): 12 s on 4 vCPUs (AMD EPYC).", "r²SCAN+U single point, 10 runs (spin-polarised): from 13 s (20 atoms, 45 k-points) to 38 s (40 atoms, 16 k-points, light settings) on 4 vCPUs (Intel Xeon), summing to 3.7 min.", "r²SCAN+U single point, 6 runs (spin-polarised): from 9 s (40 atoms, 16 k-points, light settings) to 26 s (20 atoms, 192 k-points) on 16 vCPUs (Intel Xeon), summing to 98 s.", "r²SCAN+U search for the lowest filling of the orbitals, 2 runs (20 atoms, 16 k-points, spin-polarised, light settings): 16 s to 2.1 min each on 4 vCPUs (Intel Xeon).", "r²SCAN+U relaxation (20 atoms, 45 k-points, spin-polarised, 6 steps): 13 s on 16 vCPUs (Intel Xeon).", "r²SCAN+U single point (20 atoms, 32 k-points, light settings): 13 s on 4 vCPUs (Intel Xeon).", "r²SCAN+U single point with band energies, 2 runs (20 atoms, 192 k-points, spin-polarised): 21 s (bands at 52 k-points) and 26 s (bands at 9 k-points) on 16 vCPUs (Intel Xeon).", "Together these used 68 vCPU-minutes."]}}